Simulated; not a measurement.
{"formula": "CuAsBrCl6", "space_group": "P1", "property": "effective masses", "method": {"name": "r²SCAN+rVV10 without spin–orbit coupling or phonons, as the bare bands' conductivity masses, averaged over each edge's carriers at 300 K", "program": "The DFT code and BoltzTraP2 26.3.1"}, "notes": ["A carrier's mass is the harmonic mean over directions.", "The distance to the next band is the least at one k-point, among the states within 0.1 eV of the edge.", "The moments are held in their order, which a real crystal may have lost at 300 K. Another order, even of nearly the same energy, can halve or double a heavy mass.", "Values are capped at 50 mₑ. A heavier mass is only rough, and the interpolation's noise can make it far too light.", "The remaining notes are on the crystal's structure and ground state.", "Without a U, the gap in r²SCAN+rVV10 of a compound with moments on an open d shell can be several times too narrow.", "r²SCAN+rVV10 can choose the wrong magnetic order, or give one to a crystal that really has none."], "caution": "Some of these results are doubtful; see the notes after them.", "values": {"electron_mass_mₑ": 8.7, "electron_masses_by_direction_mₑ": {"along [110]": 3.4, "at 17° from [1−11]": 25, "at 22° from [011]": "over 50"}, "electron_mass_within_layers_mₑ": 6.4, "electron_density_of_states_mass_mₑ": 8.2, "effective_density_of_conduction_states_at_300_K_per_cm3": 5.9e+20, "distance_to_the_next_conduction_band_of_its_spin_eV": 1.67, "hole_mass_mₑ": 5.9, "hole_masses_by_direction_mₑ": {"at 19° from [101]": 3.5, "at 12° from [1−1−1]": 7.8, "at 12° from the normal to the ac plane": 11}, "hole_mass_within_layers_mₑ": 5.8, "hole_density_of_states_mass_mₑ": 5.0, "effective_density_of_valence_states_at_300_K_per_cm3": 2.8e+20, "distance_to_the_next_valence_band_of_its_spin_eV": 0.18}, "structure": {"cell": {"a": 6.795, "b": 6.886, "c": 7.235, "alpha": 105.11, "beta": 105.24, "gamma": 119.65}, "sites": [["Cu", "1a", 0, 0, 0], ["As", "1a", 0.644, 0.4068, 0.0331], ["Br", "1a", 0.8503, 0.1151, 0.4891], ["Cl", "1a", 0.0826, 0.8203, 0.2013], ["Cl", "1a", 0.214, -0.0402, 0.8245], ["Cl", "1a", 0.4638, 0.5738, 0.9227], ["Cl", "1a", 0.6191, 0.4627, 0.3327], ["Cl", "1a", 0.7122, -0.0218, 0.7271], ["Cl", "1a", 0.9952, 0.2717, 0.252]], "relaxed_in": "r²SCAN+rVV10", "starting_structure": "a calculated one from the Alexandria database"}, "ground_state": {"method": "r²SCAN+rVV10", "program": "dft", "energy_above_hull_meV_per_atom": 80, "magnetic_order": "antiferromagnetic"}, "notes_on_the_results": {"notes": ["Electrons: 3.36 mₑ along [110], 25.3 at 17° from [1−11] and 110 at 22° from [011], with a harmonic mean of 8.66. Within the layers the mass runs from 3.36 mₑ along [110] to 74 normal to the ab plane, with a harmonic mean of 6.43, or 6.29 with the heavier counted as 50. Their density-of-states mass, with all bands and valleys, is 8.20 mₑ. At the edge's own wavevector, the next band of its spin lies 1.83 eV higher. Among the states within 0.1 eV of the edge, that vertical distance falls to about 1.67 eV.", "The gap of these bands, 0.84 eV, is well under HSE06's, 2.21, but HSE06 can overstate the gaps of such compounds, so either may be the nearer.", "The magnetic cell is twice as large as the crystal's primitive cell. That folds the bands, so the next band can be the same one, brought from another wavevector.", "The remaining notes are on the crystal's structure and ground state.", "The crystal's relaxation moved far from the starting structure."], "on_the_method": {"known_error": "We have no test on magnets or on bands as narrow as its electrons' and holes', whose masses depend strongly on the functional, and whose real carriers often hop as small polarons."}}, "run_times": {"this_property": ["r²SCAN+rVV10 single point with band energies, 4 runs (18 atoms, 90 k-points, spin-polarised): from 54 s (bands at 291 k-points) to 7.9 min (bands at 320 k-points) on 16 vCPUs, summing to 13 min.", "BoltzTraP2, band interpolation and Boltzmann transport (18 atoms, 12 bands, 307 irreducible k-points): 4 s on 4 vCPUs (Intel Xeon).", "Together these used 3.6 vCPU-hours."]}}